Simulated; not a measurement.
{"material": "amorphous SiO₂/largely crystalline HfO₂ with an oxide layer of 75% Sn and 25% Na", "family": "dipole layers between amorphous silica and largely crystalline hafnia", "design": {"dopant": "Na", "codopant": "Sn", "share": 75}, "added_cations_1e14_per_cm2": {"Na": 1.81, "Sn": 5.44}, "method": "Learned potentials made this structure. NEP89 quenched the two films, and PET-MAD relaxed them, and then, with every mass set to 25 u, melted the middle of the stack at 5000 K, held it at 3200 K for 4.5 ps, cooled it to 1400 K in 9 ps and then to 100 K, and relaxed it. r²SCAN at 500 eV (PAW, Γ point, dipole correction) then relaxed it for up to 12 steps, towards 0.12 eV/Å. Atoms tagged 0 stayed where the potentials put them, and those tagged 2 moved as one body. The undoped stacks' and crystalline oxides' values were calculated beforehand in the DFT code, with the same PAW files. A threshold shift is the vacuum step of a blank, which is the same stack with a layer of HfO₂, less this stack's.", "check_against_measurements": "This method missed its check: for six elements, differences between mean shifts were 0.32 V off, where 0.25 was allowed and predicting no change gives 0.44. That supports a large change's direction, and not its size. The other quantities are unchecked. No measured shift was compared for Na. No measured shift was compared for Sn.", "limits": "There is no silicon channel, gate metal or fixed charge, and the layer was put at the interface by hand. The potentials have no explicit long-range electrostatics. PET-MAD's energies favour large dipoles more than r²SCAN's do, so it probably exaggerates differences between layers. The slab's free faces can set its gap. The melt's height is fixed by an assumed volume for each oxide, which the added thickness mostly repeats.", "note": "This is one small glass. Its step scatters from glass to glass by 0.6 to 1.2 V, depending on the layer, so only the mean of many is a prediction. A state's shares are as the DFT code divides it among the atoms, and another division would give other shares.", "zero_of_the_shifts": "The blank only adds HfO₂ to HfO₂, which should shift nothing, yet its vacuum step lies 0.26 ± 0.05 V from that of the stack with no layer, for an unknown cause. So the zero of these shifts is unsure by about that much, and those from the blank were mostly more negative than the measured ones.", "threshold_shift_of_all_cells_V": {"mean": -0.454, "standard_error": 0.077, "cells": 123, "mean_from_the_stack_with_no_layer": -0.196}, "r2SCAN": {"vacuum_step_hafnia_less_silica_eV": 0.05, "slab_gap_eV": 2.877, "highest_filled_state_shares": {"O": 0.95, "Si": 0.0, "Hf": 0.04, "Na": 0.0, "Sn": 0.01}, "lowest_empty_state_shares": {"O": 0.57, "Si": 0.06, "Hf": 0.04, "Na": 0.01, "Sn": 0.31}, "threshold_shift_V": -1.978, "largest_force_left_eV_per_angstrom": 0.088, "dopants": {"Na": {"effective_coordination_number": 4.87, "oxygen_bond_angstrom": 2.494, "share_of_its_oxygens_on_Si": 0.67, "share_of_its_oxygens_on_Hf": 0.33}, "Sn": {"effective_coordination_number": 4.76, "oxygen_bond_angstrom": 2.005, "share_of_its_oxygens_on_Si": 0.41, "share_of_its_oxygens_on_Hf": 0.56}}, "Si_O_Si_bridges": 43, "oxygens_on_one_Si": 11, "O_O_bonds": 0}, "structure_from_the_learned_potentials": {"cell_angstrom": [10.5, 10.5, 29.0], "elements": "O O O O Si O O Si Si Si O O Si O O O O Si Si O O O O O Si Si O Si O O O O O Si Si Si O Si Si Si Si O O O O O O Si O O O O O O O O O O Si Si Si O O Si O O Si O O O Si O O O O O Hf O O Hf O O O O Hf O O O O O O O Hf O Hf O Hf O O Hf O O Hf Hf Hf Hf O Hf Hf O O Hf O O Hf O O O O O O Hf Hf O Hf O O O O O Hf Hf Hf O O Hf O Hf O O Hf O O O O O O Na Sn Sn O O Sn Sn O O O O O O Sn O Na O Sn", "tags": "101101000001100010010001011001010111111110001101100101011110111010010001211112222122122111112211122211121112211212122121211121121212222212211222111111111111111111111", "positions_angstrom": [[1.376, 5.575, 10.698], [8.428, 9.501, 7.442], [1.126, 2.822, 9.645], [7.865, 8.051, 14.656], [6.46, 1.243, 5.965], [5.128, 7.768, 11.071], [7.334, 5.438, 5.682], [0.918, 10.482, 6.48], [5.293, 10.36, 8.21], [8.407, 6.592, 6.141], [3.147, 2.494, 6.048], [8.655, 6.791, 11.882], [6.136, 8.981, 10.715], [2.041, 4.934, 6.019], [6.105, 4.55, 7.932], [6.341, 0.931, 7.558], [5.392, 10.171, 9.834], [0.314, 2.493, 8.292], [7.405, 8.448, 8.137], [1.382, 10.005, 10.522], [0.814, 1.424, 7.202], [8.409, 8.034, 5.31], [5.873, 8.886, 7.749], [4.786, 5.432, 9.964], [0.693, 5.272, 6.886], [4.989, 0.759, 13.624], [5.493, 1.293, 12.147], [3.574, 0.929, 6.094], [9.287, 2.164, 8.685], [5.327, 2.915, 9.961], [3.861, 0.274, 7.569], [1.554, 0.9, 12.722], [2.281, 0.068, 5.582], [0.421, 9.448, 9.334], [1.856, 5.316, 12.371], [9.489, 5.491, 12.378], [7.066, 3.315, 14.976], [1.408, 6.739, 9.597], [8.989, 1.281, 10.044], [7.089, 4.268, 13.701], [1.109, 9.952, 12.187], [7.872, 6.982, 7.633], [10.147, 10.115, 5.531], [5.003, 0.852, 5.295], [6.967, 9.419, 12.012], [0.233, 7.876, 9.72], [0.218, 3.897, 7.551], [6.245, 2.358, 11.24], [1.887, 8.723, 12.881], [9.927, 5.966, 6.115], [1.153, 6.205, 8.114], [2.918, 7.343, 9.737], [7.592, 0.254, 5.305], [3.317, 6.084, 12.111], [3.555, 4.084, 8.059], [7.474, 1.565, 10.493], [4.636, 7.948, 15.649], [2.362, 4.636, 13.923], [0.275, 3.222, 10.983], [6.264, 4.364, 6.3], [4.008, 6.652, 10.737], [9.523, 10.295, 9.619], [9.646, 4.437, 11.091], [4.898, 4.13, 8.973], [9.897, 1.891, 11.26], [6.743, 2.852, 5.851], [3.355, 4.049, 6.433], [1.464, 3.587, 12.062], [0.94, 9.397, 7.684], [4.732, 4.597, 5.745], [8.635, 9.6, 5.833], [7.33, 8.324, 9.74], [4.583, 9.515, 21.889], [3.564, 6.029, 18.178], [5.969, 0.872, 19.912], [8.416, 2.685, 18.072], [1.739, 2.4, 19.651], [7.352, 0.768, 23.649], [2.054, 9.513, 21.683], [0.812, 2.515, 23.271], [7.352, 7.771, 23.661], [8.468, 4.286, 20.06], [7.351, 4.264, 23.655], [4.908, 4.269, 23.697], [4.604, 7.852, 18.25], [4.908, 7.763, 23.7], [4.587, 2.517, 21.884], [8.404, 7.726, 20.113], [3.268, 9.56, 18.124], [0.488, 2.412, 17.982], [0.633, 0.686, 19.902], [1.992, 7.308, 15.411], [6.057, 2.516, 23.278], [9.83, 9.514, 21.892], [9.836, 4.223, 18.366], [9.989, 9.69, 12.462], [7.106, 2.585, 19.593], [4.91, 0.767, 23.7], [7.303, 6.024, 21.7], [6.055, 9.515, 23.281], [1.042, 5.257, 17.43], [3.24, 4.029, 19.847], [9.536, 0.736, 18.25], [0.806, 6.016, 23.274], [1.741, 9.465, 19.511], [6.344, 7.043, 15.454], [5.933, 7.692, 19.711], [3.469, 7.765, 22.169], [6.051, 6.016, 23.281], [5.766, 2.156, 17.612], [0.705, 4.319, 19.83], [8.716, 7.767, 22.182], [0.432, 5.923, 12.968], [7.301, 9.517, 21.696], [4.334, 4.029, 18.113], [4.586, 6.017, 21.881], [10.164, 4.269, 23.702], [6.027, 4.353, 19.165], [2.105, 7.768, 23.647], [3.186, 0.792, 20.071], [9.832, 6.019, 21.888], [1.939, 6.059, 19.47], [7.202, 9.437, 19.591], [8.654, 4.718, 13.513], [3.472, 4.266, 22.166], [3.853, 4.357, 16.245], [6.233, 5.591, 14.112], [2.058, 2.518, 21.683], [3.24, 7.782, 20.012], [2.105, 4.262, 23.64], [1.755, 1.12, 16.628], [3.474, 0.766, 22.166], [8.72, 4.267, 22.181], [10.165, 0.767, 23.7], [9.834, 2.519, 21.888], [0.81, 9.513, 23.273], [0.839, 7.684, 19.211], [8.722, 0.766, 22.178], [2.105, 0.763, 23.637], [0.71, 10.197, 17.606], [7.357, 6.129, 19.394], [2.056, 6.022, 21.687], [10.163, 7.764, 23.705], [7.307, 2.521, 21.694], [4.371, 9.799, 13.37], [6.258, 6.671, 17.411], [6.146, 0.595, 14.756], [7.735, 5.875, 9.857], [3.085, 8.748, 14.497], [7.102, 1.705, 16.059], [8.769, 5.84, 17.988], [4.026, 1.996, 14.101], [8.496, 8.535, 12.873], [2.194, 2.485, 13.693], [3.133, 2.086, 17.911], [8.806, 0.861, 16.318], [8.58, 9.498, 18.233], [6.673, 3.616, 12.217], [5.804, 9.6, 17.995], [2.595, 10.388, 15.461], [4.566, 0.619, 18.532], [1.177, 2.492, 15.347], [9.912, 7.838, 17.468], [8.433, 0.869, 20.025], [2.273, 5.433, 15.83]]}, "structure_after_r2SCAN": {"cell_angstrom": [10.5, 10.5, 29.0], "elements": "O O O O Si O O Si Si Si O O Si O O O O Si Si O O O O O Si Si O Si O O O O O Si Si Si O Si Si Si Si O O O O O O Si O O O O O O O O O O Si Si Si O O Si O O Si O O O Si O O O O O Hf O O Hf O O O O Hf O O O O O O O Hf O Hf O Hf O O Hf O O Hf Hf Hf Hf O Hf Hf O O Hf O O Hf O O O O O O Hf Hf O Hf O O O O O Hf Hf Hf O O Hf O Hf O O Hf O O O O O O Na Sn Sn O O Sn Sn O O O O O O Sn O Na O Sn", "tags": "101101000001100010010001011001010111111110001101100101011110111010010001211112222122122111112211122211121112211212122121211121121212222212211222111111111111111111111", "positions_angstrom": [[1.512, 5.573, 10.63], [8.428, 9.501, 7.442], [1.16, 2.772, 9.62], [8.082, 7.969, 14.514], [6.46, 1.243, 5.965], [5.228, 7.756, 11.047], [7.334, 5.438, 5.682], [0.918, 10.482, 6.48], [5.293, 10.36, 8.21], [8.407, 6.592, 6.141], [3.147, 2.494, 6.048], [8.753, 6.814, 11.78], [6.192, 9.018, 10.723], [2.041, 4.934, 6.019], [6.105, 4.55, 7.932], [6.341, 0.931, 7.558], [5.402, 10.172, 9.832], [0.314, 2.493, 8.292], [7.405, 8.448, 8.137], [1.482, 10.079, 10.364], [0.814, 1.424, 7.202], [8.409, 8.034, 5.31], [5.873, 8.886, 7.749], [4.832, 5.428, 9.968], [0.693, 5.272, 6.886], [5.083, 0.689, 13.516], [5.565, 1.329, 12.082], [3.574, 0.929, 6.094], [9.287, 2.164, 8.685], [5.319, 2.874, 9.893], [3.861, 0.274, 7.569], [1.761, 0.918, 12.51], [2.281, 0.068, 5.582], [0.454, 9.45, 9.301], [1.94, 5.327, 12.292], [9.591, 5.513, 12.27], [7.121, 3.207, 14.692], [1.488, 6.765, 9.566], [9.018, 1.258, 10.024], [7.207, 4.23, 13.486], [1.27, 9.981, 12.022], [7.872, 6.982, 7.633], [10.147, 10.115, 5.531], [5.003, 0.852, 5.295], [7.094, 9.451, 11.976], [0.318, 7.892, 9.747], [0.218, 3.897, 7.551], [6.3, 2.34, 11.124], [2.039, 8.688, 12.593], [9.927, 5.966, 6.115], [1.153, 6.205, 8.114], [3.008, 7.365, 9.657], [7.592, 0.254, 5.305], [3.379, 6.167, 12.08], [3.555, 4.084, 8.059], [7.482, 1.488, 10.396], [4.722, 7.779, 15.335], [2.488, 4.613, 13.769], [0.306, 3.208, 10.942], [6.264, 4.364, 6.3], [4.068, 6.691, 10.7], [9.554, 10.274, 9.609], [9.743, 4.466, 10.984], [4.898, 4.13, 8.973], [9.893, 1.905, 11.244], [6.743, 2.852, 5.851], [3.355, 4.049, 6.433], [1.518, 3.593, 11.969], [0.94, 9.397, 7.684], [4.732, 4.597, 5.745], [8.635, 9.6, 5.833], [7.364, 8.35, 9.732], [4.637, 9.267, 21.436], [3.509, 5.849, 17.63], [5.999, 0.608, 19.476], [8.334, 2.459, 17.539], [1.753, 2.178, 19.234], [7.406, 0.521, 23.196], [2.108, 9.266, 21.23], [0.866, 2.268, 22.818], [7.406, 7.523, 23.207], [8.519, 4.005, 19.586], [7.406, 4.016, 23.202], [4.963, 4.021, 23.244], [4.623, 7.617, 17.887], [4.962, 7.516, 23.247], [4.641, 2.27, 21.431], [8.454, 7.485, 19.646], [3.313, 9.292, 17.715], [0.452, 2.18, 17.594], [0.675, 0.444, 19.47], [2.078, 7.229, 15.117], [6.111, 2.268, 22.824], [9.884, 9.267, 21.439], [9.861, 3.994, 17.92], [10.157, 9.734, 12.379], [7.107, 2.332, 19.176], [4.964, 0.52, 23.247], [7.357, 5.776, 21.246], [6.11, 9.267, 22.828], [1.075, 5.071, 17.072], [3.261, 3.833, 19.379], [9.584, 0.439, 17.823], [0.861, 5.768, 22.82], [1.773, 9.222, 19.08], [6.482, 6.975, 15.196], [5.97, 7.462, 19.326], [3.523, 7.518, 21.715], [6.105, 5.769, 22.828], [5.756, 1.954, 17.261], [0.712, 4.079, 19.413], [8.77, 7.52, 21.729], [0.521, 5.946, 12.876], [7.356, 9.269, 21.242], [4.41, 3.706, 17.69], [4.64, 5.77, 21.428], [10.218, 4.022, 23.249], [6.055, 4.124, 18.784], [2.159, 7.521, 23.194], [3.231, 0.563, 19.619], [9.886, 5.771, 21.434], [1.933, 5.814, 19.046], [7.229, 9.182, 19.153], [8.77, 4.696, 13.385], [3.526, 4.019, 21.712], [3.983, 4.136, 15.856], [6.342, 5.55, 13.849], [2.113, 2.27, 21.23], [3.282, 7.504, 19.569], [2.159, 4.015, 23.187], [1.71, 0.954, 16.231], [3.528, 0.518, 21.713], [8.774, 4.02, 21.727], [10.219, 0.519, 23.247], [9.888, 2.272, 21.435], [0.864, 9.266, 22.82], [0.853, 7.454, 18.812], [8.776, 0.519, 21.724], [2.159, 0.516, 23.184], [0.76, 9.932, 17.199], [7.402, 5.889, 18.958], [2.11, 5.774, 21.234], [10.217, 7.516, 23.251], [7.361, 2.274, 21.241], [4.515, 9.73, 13.148], [6.304, 6.428, 17.074], [6.244, 0.471, 14.624], [7.445, 5.911, 10.022], [3.211, 8.63, 14.216], [7.32, 1.621, 15.789], [8.794, 5.596, 17.519], [4.121, 1.902, 14.047], [8.67, 8.569, 12.764], [2.361, 2.498, 13.52], [3.123, 1.86, 17.481], [9.018, 0.68, 15.848], [8.571, 9.255, 17.744], [6.814, 3.647, 11.972], [5.829, 9.343, 17.574], [2.681, 10.26, 15.14], [4.588, 0.366, 18.082], [1.156, 2.379, 15.012], [9.981, 7.603, 16.95], [8.479, 0.656, 19.559], [2.501, 5.422, 15.681]]}, "run_times": ["melt and quench of 2 cells with the learned potential PET-MAD, 64 runs (165 atoms): 2,116 to 9,102 s each on 4 vCPUs (AMD EPYC, Intel Xeon).", "r²SCAN relaxation, 128 runs (165 atoms): 138 to 1,027 s each on 16 vCPUs (AMD EPYC, Intel Xeon).", "HSE06 single point, 4 runs (165 atoms): 750 to 912 s each on 16 vCPUs (Intel Xeon)."]}